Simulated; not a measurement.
{"formula": "La2MgIr4Si3", "space_group": "P-4m2", "property": "Bader charges", "method": {"name": "r²SCAN, with Bader's analysis of the density", "program": "our DFT code", "known_error": "In our tests on over 100 crystals, our DFT code's and VASP's mean charges of an element differed by 0.01 e in the median, and by about 0.3 e at most, in perchlorates, where our DFT code's match a calculation with all the electrons."}, "notes": ["Sites are numbered by element in the order of the structure's list, and are given only where an element's atoms differ by 0.05 e or more.", "A Bader charge is not an oxidation state: in a salt it's usually smaller, and in an alloy it also counts how the atoms share the space.", "Our own script averages the atoms' charges, and gives any maximum of the density on a bond between two like atoms of a non-metal or metalloid to those atoms.", "Electrons between the atoms, as in an electride, count as an atom's unless the density has a maximum there.", "The values leave out spin–orbit coupling."], "values": {"mean_charges_e": {"La": 1.6, "Mg": 1.56, "Ir": -1.7, "Si": 0.67}, "charges_of_unlike_sites_e": {"Ir1": -1.37, "Ir2": -1.41, "Ir3": -2.0, "Si1": 0.11, "Si2": 0.96}, "mean_basin_volumes_Å3": {"La": 19.7, "Mg": 5.4, "Ir": 24.4, "Si": 12.7}}, "structure": {"cell": {"a": 4.171, "c": 10.378}, "sites": [["La", "2g", 0, 0.5, 0.2499], ["Mg", "1a", 0, 0, 0], ["Ir", "1c", 0.5, 0.5, 0.5], ["Ir", "1d", 0, 0, 0.5], ["Ir", "2g", 0, 0.5, 0.8556], ["Si", "1b", 0.5, 0.5, 0], ["Si", "2g", 0, 0.5, 0.6214]], "relaxed_in": "r²SCAN", "starting_structure": "a calculated one from the Alexandria database"}, "ground_state": {"method": "r²SCAN", "program": "our DFT code", "energy_above_hull_meV_per_atom": 35, "magnetic_order": "none"}, "run_times": {"this_property": ["Our DFT code, r²SCAN single point with Bader charges (10 atoms, 486 k-points): 64 s on 4 vCPUs (AMD EPYC)."]}}